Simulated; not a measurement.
{"formula": "K2NaCo2F7", "space_group": "C2", "property": "magnetic ground state among collinear orders", "method": {"name": "r²SCAN+U (U = 2.3 eV on Co)", "program": "dft", "known_error": "On oxides and halides with a U in our tests, it told rightly whether a magnet has a net moment or is an antiferromagnet in 158 of 184, missed measured ordered moments by 0.3 μB on average, and gave an order to 10 of 11 that really have none. Its competing phases and elements may have used any of our builds. Put on one zero, their energies agreed within 0.13 meV per atom in nine of ten, but about one magnetic run in fifty ended in another state."}, "notes": ["The moments are spins alone, and a site's is that within a sphere whose radius is about 0.4 of its atom's shortest bond.", "A label such as F4 counts that element's sites, in the structure's order.", "The crystal's structure is within 0.1 Å of space group Imm2.", "In our tests on five chlorides and bromides, the gap in r²SCAN with a U was up to 1.5 eV too narrow. We have tested no fluoride, whose gap may be several eV too narrow.", "With a U, an order of the d orbitals can distort a crystal far more than it really does."], "caution": "Some of these results are doubtful; see the notes after them.", "structure": {"cell": {"a": 21.363, "b": 4.051, "c": 4.044, "beta": 100.68}, "sites": [["K", "4c", 0.1835, 0, 0.1832], ["Na", "2a", 0, 0.8604, 0], ["Co", "4c", 0.0959, 0.4924, 0.6], ["F", "2b", 0, 0.5314, 0.5], ["F", "4c", 0.0924, 0.5035, 0.0962], ["F", "4c", 0.0933, 0.9948, 0.599], ["F", "4c", 0.1923, 0.4888, 0.6955]], "relaxed_in": "r²SCAN+U (U = 2.3 eV on Co)", "starting_structure": "a calculated one from the Alexandria database"}, "values": {"magnetic_order": "antiferromagnetic", "kind_of_order_is_decided_in_this_method": true, "net_moment_μB_per_formula_unit": 0.0, "site_moments_μB": {"Co": [2.62, -2.62], "F4": [0.03, -0.03]}, "list_of_orders": [{"order": "the ground state's order (spins opposed in all of the Co–Co pairs at 4.05 Å and none at 5.69 Å)", "energy_meV_per_magnetic_atom": -43}, {"order": "spins opposed in 4/5 of the Co–Co pairs at 4.05 Å and all at 5.69 Å", "energy_meV_per_magnetic_atom": -35}, {"order": "spins opposed in 3/5 of the Co–Co pairs at 4.05 Å and all at 5.69 Å", "energy_meV_per_magnetic_atom": -27}, {"order": "spins opposed in 3/5 of the Co–Co pairs at 4.05 Å and none at 5.69 Å", "energy_meV_per_magnetic_atom": -26}, {"order": "parallel spins", "energy_meV_per_magnetic_atom": 0}]}, "ground_state": {"method": "r²SCAN+U", "program": "dft", "energy_above_hull_meV_per_atom": 52}, "notes_on_the_results": {"notes": ["By their coarse meshes of k-points, the list's energies can be several meV off.", "The crystal's relaxation began in space group I4/mmm with 12 atoms in the primitive cell, and didn't keep that symmetry.", "Spins are opposed in all of the Co–Co pairs at 4.03 Å and in all at 4.05 Å. The spins form (111) layers 1.1 to 1.7 Å apart, two up and two down. In the usual tetragonal axes of the undistorted crystal, they are (112) layers. The pairs that F bridges at over 140° are Co–F–Co at 4.03 Å (171°) and 4.05 Å (175 to 177°), all opposed.", "This is the lowest state found from 13 collinear starts. The list's distances and energies, per Co, are from rougher runs with fewer k-points, on the structure relaxed from parallel spins. With the two compared states relaxed and with the full k-points, this state lies 44 meV per Co below parallel spins. The list leaves out further states, from −18.5 up.", "The electrons with a U may settle in several states, and this is the lowest that a search found in this cell. The orbitals with a U have less symmetry than the starting structure, and the atoms were free to follow. A run that starts from free atoms' orbitals, with high parallel spins, ends instead in another insulating state. That lies 34 meV per atom above the lowest state that a search of the orbitals finds, with both on a starting guess that a learned potential had relaxed and DFT hadn't."]}}